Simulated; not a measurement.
{"formula": "WCrIr2", "space_group": "I4/mmm", "property": "Bader charges", "method": {"name": "r²SCAN, with Bader's analysis of the density", "program": "our DFT code", "known_error": "In our tests on over 100 crystals, our DFT code's and VASP's mean charges of an element differed by 0.01 e in the median, and by about 0.3 e at most, in perchlorates, where our DFT code's match a calculation with all the electrons."}, "notes": ["A Bader charge is not an oxidation state: in a salt it's usually smaller, and in an alloy it also counts how the atoms share the space.", "Our own script averages the atoms' charges, and gives any maximum of the density on a bond between two like atoms of a non-metal or metalloid to those atoms.", "Electrons between the atoms, as in an electride, count as an atom's unless the density has a maximum there.", "The values leave out spin–orbit coupling.", "The remaining notes are on the crystal's structure and ground state.", "r²SCAN puts the magnetic metals Cr, Fe and Co too low in energy beside many of their compounds, so one that has been made can seem unstable, most of all where that element is among its competing phases.", "r²SCAN can give a metal moments that are too large, or that the real one lacks, and can choose the wrong order."], "structure": {"cell": {"a": 3.87, "c": 7.573}, "sites": [["W", "2a", 0, 0, 0], ["Cr", "2b", 0, 0, 0.5], ["Ir", "4d", 0, 0.5, 0.25]], "relaxed_in": "r²SCAN", "starting_structure": "a calculated one from the Alexandria database"}, "values": {"mean_charges_e": {"W": 0.97, "Cr": 0.9, "Ir": -0.93}, "mean_basin_volumes_Å3": {"W": 13.2, "Cr": 9.4, "Ir": 17.0}}, "ground_state": {"method": "r²SCAN", "program": "our DFT code", "energy_above_hull_meV_per_atom": 34, "magnetic_order": "antiferromagnetic"}, "run_times": {"this_property": ["Our DFT code, r²SCAN single point with Bader charges (8 atoms, 810 k-points, spin-polarised): 24 s on 4 vCPUs (AMD EPYC)."]}}